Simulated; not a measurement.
{"formula": "KNaGeO3", "space_group": "Pna2_1", "property": "lattice thermal conductivity", "of": {"temperature_K": 600}, "method": {"name": "the phonons' Boltzmann equation with three-phonon, four-phonon and isotope scattering, and wave-like tunnelling between branches, on forces from r²SCAN", "program": "The DFT code, phono3py 4.13 and FourPhonon 1.3, with our own scripts for the force constants", "known_error": "In our tests near 300 K, some in PBEsol, crystals that were too anharmonic for this method or had imaginary modes came out at 0.3 to 4 times the measured value."}, "notes": ["The crystal is taken as perfectly ordered, and any mixing of its elements on one kind of site, as in a solid solution, would usually lower the conductivity, and greatly if their masses differ widely.", "An element's sites are numbered in the order in which the structure lists them.", "Wavevectors q are in the reciprocal axes of the conventional cell.", "The remaining notes are on the crystal's structure and ground state.", "The gap in r²SCAN is typically 20 to 30% too narrow, by our tests."], "caution": "Some of these results are doubtful; see the notes after them.", "structure": {"cell": {"a": 6.89, "b": 10.643, "c": 4.765}, "sites": [["K", "4a", 0.1153, 0.2351, 0], ["Na", "4a", 0.1221, 0.9175, 0.0165], ["Ge", "4a", 0.1296, 0.5501, 0.9772], ["O", "4a", 0.0839, 0.531, 0.6031], ["O", "4a", 0.1341, 0.7078, 0.0444], ["O", "4a", 0.1633, 0.9614, 0.5352]], "relaxed_in": "r²SCAN", "starting_structure": "a calculated one from the Materials Project"}, "values": {"conductivity_W_per_m_K": null}, "ground_state": {"method": "r²SCAN", "program": "dft", "energy_above_hull_meV_per_atom": 0, "magnetic_order": "none"}, "notes_on_the_results": {"notes": ["The conductivity isn't settled, since at 600 K the calculated widths of its phonons are on average 9.8% of their frequencies, and we trust this perturbation theory only up to 8%. Without four-phonon scattering, whose calculated rates are unsure once they are so high, the mean width would be 5.9%. The fitted force constants give no imaginary phonon.", "The solution itself came to 1.03 W/(m K), as a mean over directions. That and the figures below may be far off, and count as no values. In our tests, crystals that were too anharmonic mostly came out at 0.4 to 0.9 times their measured conductivities, but CuI at 4 times. The force constants were fitted to the forces in 70 randomly displaced supercells, with Born charges found by perturbation theory with r²SCAN.", "By direction, the solution came to 1.08 W/(m K) along a, 0.95 along b and 1.07 along c.", "The heat capacity is 2.66 MJ/(m³ K). In displacements as large as classical thermal motion's, the cubic forces are 26% of the harmonic ones. The strongest bonds set that figure, which says little of a loosely held atom. Over all the modes, most of which carry little heat, the phonons' widths are on average 9.8% of their frequencies, and would be 5.9% without four-phonon scattering. Four-phonon collisions make 26% of the scattering of those that carry the heat.", "Half of the heat is carried by phonons below 52 cm⁻¹, and nine tenths below 485, in a spectrum that reaches 867 and whose widest gap runs from 573 to 690. Half is carried by free paths of over 4.2 nm, in modes that hold 0.76% of the heat capacity. Half is carried by phonons that are faster than 2.5 km/s, and half by those that live longer than 1.5 ps. These medians follow whichever modes still carry the heat, so more scattering can raise them.", "By frequency, in steps of 100 cm⁻¹ from zero, the shares of the heat are 72, 10, 3, 4, 3, 3, 0 and 4%, with 1% above 800. By branch, counted from the lowest at each wavevector, the first 6 carry 20, 22, 20, 4, 3 and 1%, and the other 66 together 30%.", "These are the 8 modes with the largest shares of the heat on this mesh of 315 wavevectors, each with its number of equivalent wavevectors, its frequency, speed and lifetime, and their joint share: branch 3 at q = (0, 1/5, 0), ×2, 35 cm⁻¹, 5.3 km/s, 5.2 ps, 3.4%; branch 2 at q = (1/7, 0, 0), ×2, 24 cm⁻¹, 3.4 km/s, 9.8 ps, 3.1%; branch 3 at q = (0, 0, 1/9), ×2, 40 cm⁻¹, 4.9 km/s, 3.2 ps, 2.5%; branch 3 at q = (1/7, 1/5, 0), ×4, 44 cm⁻¹, 4.6 km/s, 2.5 ps, 2.4%; branch 3 at q = (0, 1/5, 1/9), ×4, 50 cm⁻¹, 4.6 km/s, 2.2 ps, 2.3%; branch 2 at q = (0, 0, 1/9), ×2, 27 cm⁻¹, 3.3 km/s, 6.6 ps, 2.3%; branch 1 at q = (0, 1/5, 1/9), ×4, 30 cm⁻¹, 3.0 km/s, 5.0 ps, 2.2%; branch 2 at q = (1/7, 1/5, 0), ×4, 30 cm⁻¹, 3.1 km/s, 4.9 ps, 2.2%. The modes nearest Γ also stand for the longer waves that the mesh misses, so their shares, and those of the lowest frequencies, depend on the mesh. The four-phonon rates are sampled at random, so the lifetime and share of a mode that is scattered mostly that way can be far off.", "It would be 23% higher without four-phonon scattering, the same with one isotope of each element, and the same by relaxation times, which treat every collision as resisting the flow. Tunnelling between modes gives 51% of it, or 0.53 W/(m K), which is left out of the shares of the heat above. Our own correction for the longest sound waves, which phono3py's mesh samples poorly, gives 7% of the conductivity. In grains of 100 nm, whose walls scatter every phonon, it is 0.99 W/(m K), or 96% as much. That includes 0.53 W/(m K) of tunnelling, which was calculated again with the walls' scattering added to the modes' widths. Of the heat in those grains, tunnelling aside, half is carried below 55 cm⁻¹ and nine tenths below 493, and the lowest three branches carry 59%. With tunnelling, the conductivity within such a grain is 1.04 W/(m K) along a, 0.92 along b and 1.03 along c. Tunnelling isn't calculated again for the mean values without four-phonon scattering and with one isotope of each element, but is held at 0.53 W/(m K).", "By the fitted force constants, the lowest optical mode at Γ is 55 cm⁻¹, moving the atoms mostly along a, with 40% of its kinetic energy on Ge, 31% on O (16% on O3 and 14% on O1) and 25% on Na; and the lowest mode of the waves that double the cell, at q = (0, 1/2, 0), is 32 cm⁻¹, moving the atoms mostly along a, with 38% of its kinetic energy on Ge, 27% on O (11% on O3), 20% on K and 15% on Na. Under 40 cm⁻¹ the fit can be off by tens of cm⁻¹, and can hide a weak instability. A mode can be low because its atoms are heavy, so these shares needn't show which atom is held most loosely.", "At 600 K its phonons are strongly damped. Heat then also shifts their frequencies, which is left out, and can change the value by a third or more.", "A separate calculation of its harmonic spectrum, by frozen waves, found no imaginary mode at its own wavevectors."]}, "run_times": {"this_property": ["Drawing of randomly displaced supercells: 3 s on 4 vCPUs (AMD EPYC).", "r²SCAN single point, 44 runs: from 10 s (72 atoms, 2 k-points) to 3.4 min (120 atoms, 6 k-points) on 4 vCPUs, summing to 26 min.", "r²SCAN single point, 30 runs: from 9 s (96 atoms, 2 k-points) to 27 s (120 atoms, 2 k-points) on 16 vCPUs, summing to 7.3 min.", "r²SCAN DFPT permittivity and Born charges with their ground state (24 atoms, 36 k-points, further k-points of its own for the field's response): 2.2 min on 4 vCPUs (Intel Xeon Platinum 8375C).", "phono3py and FourPhonon, phonon Boltzmann transport with three-phonon scattering and randomly sampled four-phonon processes, after a fit of force constants to given forces (24 atoms, 315 three-phonon q-points): 6.8 min on 16 vCPUs (AMD EPYC).", "Together these used 5.6 vCPU-hours."]}}